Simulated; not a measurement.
{"formula": "YHfCu2", "space_group": "P4/mmm", "property": "Bader charges", "method": {"name": "r²SCAN, with Bader's analysis of the density", "program": "our DFT code", "known_error": "In our tests on over 100 crystals, our DFT code's and VASP's mean charges of an element differed by 0.01 e in the median, and by about 0.3 e at most, in perchlorates, where our DFT code's match a calculation with all the electrons."}, "notes": ["A Bader charge is not an oxidation state: in a salt it's usually smaller, and in an alloy it also counts how the atoms share the space.", "Our own script averages the atoms' charges, and gives any maximum of the density on a bond between two like atoms of a non-metal or metalloid to those atoms.", "Electrons between the atoms, as in an electride, count as an atom's unless the density has a maximum there.", "The values leave out spin–orbit coupling."], "values": {"mean_charges_e": {"Y": 1.5, "Hf": 1.4, "Cu": -1.45}, "mean_basin_volumes_Å3": {"Y": 16.8, "Hf": 15.2, "Cu": 21.4}}, "structure": {"cell": {"a": 3.337, "c": 6.724}, "sites": [["Y", "1a", 0, 0, 0], ["Hf", "1b", 0, 0, 0.5], ["Cu", "2h", 0.5, 0.5, 0.2939]], "relaxed_in": "r²SCAN", "starting_structure": "a calculated one from the Alexandria database"}, "ground_state": {"method": "r²SCAN", "program": "our DFT code", "energy_above_hull_meV_per_atom": 59, "magnetic_order": "none"}, "run_times": {"this_property": ["Our DFT code, r²SCAN single point with Bader charges (4 atoms, 2,744 k-points): 32 s on 4 vCPUs (AMD EPYC)."]}}